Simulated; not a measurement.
{"formula": "FeSO4·H2O", "space_group": "C2/c", "property": "altermagnetism and spin splitting", "method": {"name": "r²SCAN+U (U = 2.5 eV on Fe)", "program": "dft", "known_error": "Its classing of a given order agreed with a second analysis for all 137 antiferromagnets in our tests, so it is as sure as the calculated order and structure."}, "notes": ["The remaining notes are on the crystal's structure and ground state.", "In our tests on oxides, the gap in r²SCAN with a U missed measured ones by 0.5 eV on average, and was about as often too wide as too narrow.", "r²SCAN+U can choose the wrong magnetic order, or give one to a crystal that really has none."], "structure": {"cell": {"a": 6.983, "b": 7.675, "c": 7.635, "beta": 116.04}, "sites": [["Fe", "4c", 0.25, 0.25, 0], ["H", "8f", 0.0859, 0.033, 0.7073], ["S", "4e", 0, 0.4097, 0.25], ["O", "4e", 0, 0.8923, 0.25], ["O", "8f", 0.0158, 0.3014, 0.0986], ["O", "8f", 0.1925, 0.4759, 0.8383]], "relaxed_in": "r²SCAN+U (U = 2.5 eV on Fe)", "starting_structure": "a measured one from the Crystallography Open Database"}, "values": {"is_altermagnet": false, "largest_spin_moment_within_a_sphere_μB": 3.47, "best_other_order_less_best_altermagnet_meV_per_magnetic_atom": -2.9}, "ground_state": {"method": "r²SCAN+U", "program": "dft", "energy_above_hull_meV_per_atom": 0, "magnetic_order": "antiferromagnetic"}, "notes_on_the_results": {"notes": ["In the calculated order, spins are opposed in all of the Fe–Fe pairs at 3.88 Å and in all at 5.19 Å. The real crystal's pattern can be another.", "It isn't an altermagnet, since a translation takes one spin's atoms to the other's, which makes the two spins' bands the same at every k-point. Of the orders that were searched, the best altermagnet lies 2.9 meV per Fe higher. That compares the best order of each sort on the structure and k-points of the search's rougher runs, and so leaves out what each gains by relaxing."]}}